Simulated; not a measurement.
{"formula": "SrAgAs", "space_group": "I4_1md", "property": "optical response and colour of a metal", "method": {"name": "r²SCAN+rVV10", "program": "dft", "known_error": "In our tests on 21 metals, its reflectance near 633 nm missed the measured one by 4 percentage points in the median, but by 19 to 28 in copper, TiN and AuAl₂, and in an earlier test by 38 in VN."}, "notes": ["The spectrum is that of independent particles, without local fields or spin–orbit coupling. The free electrons' damping isn't calculated, but taken as 0.1 eV. The transitions between bands are smeared by 0.1 eV, and their lifetimes, which would smooth peaks and dips, are left out.", "A reflectance is a flat surface's at normal incidence, and the colour is that of its mirror reflection in daylight. They and ε are means over polarisations. The film is free-standing and has that mean ε, and the sunlight is AM1.5G. The sphere is far smaller than the wavelength, and a value for a range is a mean over photon energy.", "r²SCAN+rVV10 puts the filled d bands of Ag too high, so any transitions from them begin too low, in a true metal by some tenths of an eV."], "caution": "Some of these results are doubtful; see the notes after them.", "values": {"unscreened_plasma_energy_of_free_electrons_eV": null, "polarisation_of_plasmon_and_onset": "none, as they are those of the mean ε", "lowest_plasmon_eV": null, "interband_onset_eV": 0.46, "reflectance_percent": {"450 nm": 44, "550 nm": 47, "633 nm": 43, "650 nm": 42}, "permittivity_at_633_nm": {"ε1": 18, "ε2": 12}, "interband_ε2": {"0.5 eV": 1.1, "0.75 eV": 1.6, "1 eV": 2.5, "1.25 eV": 3.3, "1.5 eV": 5.2, "2 eV": 13, "3 eV": 9.6, "5 eV": 7.0}, "colour_CIELAB": {"L*": 73, "a*": -3, "b*": 4, "C*": 5}, "sunlight_absorbed_by_an_opaque_piece_percent": 61, "daylight_through_a_10_nm_film_percent": 26, "width_of_hyperbolic_range_eV": 0.0, "absorption_of_a_small_sphere_in_water_um2_per_um3": {"400 to 700 nm": 12, "700 to 1350 nm": 1.7}, "mean_interband_ε2_from_800_to_2500_nm": 2.7}, "structure": {"cell": {"a": 4.39, "c": 15.626}, "sites": [["Sr", "4a", 0, 0, 0], ["Ag", "4a", 0, 0, 0.4163], ["As", "4a", 0, 0, 0.5816]], "relaxed_in": "r²SCAN+rVV10", "starting_structure": "a calculated one from the Alexandria database"}, "ground_state": {"method": "r²SCAN+rVV10", "program": "dft", "energy_above_hull_meV_per_atom": 75, "magnetic_order": "none"}, "notes_on_the_results": {"notes": ["In this method it is a semimetal, whose few free carriers depend on how the Fermi level is smeared. Their plasma energy comes out about 0.3 eV (0.4 across c and 0.2 along c), which is too rough to count as a value, and the plasmon gets none either.", "Up to 8 eV, the mean ε₂ of the transitions between bands has local peaks of 20 at 2.2 eV and 11 at 4.0 eV. It first reaches 1 at 0.46 eV.", "At 633 nm, by axis, ε is 17 + 7.0i across c and 20 + 22i along c. Depending on the polarisation, it reflects 39% across c and 51% along c, a contrast of 12 points.", "The absorption of a small sphere of it in water has no strong, clear peak between 0.5 and 5 eV, but rises to 63 μm² per μm³ by 5 eV. The sphere's plasmon needs ε₁ near −3.5 and a small ε₂.", "From 6.82 eV to 7.46 eV, ε₁ is negative for one polarisation and positive for another, and that is the widest of several such stretches. But to count as hyperbolic it has to be larger in size than ε₂ in both, and no such range is 0.05 eV wide. Within that stretch it comes nearest at 7.28 eV, where ε is 0.32 + 3.6i across c and −1.2 + 3.2i along c.", "The remaining notes are on the crystal's structure and ground state.", "The crystal lies 75 meV per atom above another structure of this formula, a measured one (COD 7209311) in space group P6_3/mmc.", "The ground state's bands, in r²SCAN+rVV10, touch or overlap only slightly, and that functional can close a real gap."]}, "run_times": {"this_property": ["r²SCAN+rVV10 single point with independent-particle optics (6 atoms, 400 k-points, 200-point k-mesh for the optics, 98 bands, k·p interpolation between the k-points): 2.4 min on 4 vCPUs (Intel Xeon)."]}}